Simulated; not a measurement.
{"formula": "Ba2Pd4InBi3", "space_group": "P-4m2", "property": "relaxed structure and formation energy", "method": {"name": "r²SCAN+rVV10", "program": "dft"}, "notes": ["A learned potential took the relaxation's first steps, and DFT finished it. No distortion of lower symmetry was looked for, except any that an order of spins or orbitals brings, so the crystal may be unstable against one.", "The values with spin–orbit coupling rest on a further run, with no atom moved. All the others leave it out. In our tests on four compounds of Pb, formation energies lay 0.12 eV per atom below measured enthalpies on average without the coupling, and 0.03 below with it.", "The hull is built from a list of measured and predicted phases of these elements, in the same method. Most of those were relaxed by a learned potential and then loosely by DFT, which in a few left the potential's cell as it was.", "In our tests the cohesive energies of 22 transition metals missed by 0.4 eV per atom on average, and a compound carries its elements' errors in proportion.", "Without spin–orbit coupling, which lowers free atoms of Tl, Pb, Bi and Po, the cohesive energy is too high.", "The states at the Fermi level are averaged over about 0.1 eV.", "A label such as Pd1 counts that element's sites, in the structure's order.", "The formation energy is relative to bcc Ba, fcc Pd (ferromagnetic in r²SCAN+rVV10, unlike the real metal; the moments lower that metal by about 10 meV per Pd atom), fcc In and rhombohedral Bi.", "Our list of phases has no other structure of this formula, so none was compared."], "structure": {"cell": {"a": 4.824, "c": 10.955}, "sites": [["Ba", "2g", 0, 0.5, 0.2423], ["Pd", "1a", 0, 0, 0], ["Pd", "1b", 0.5, 0.5, 0], ["Pd", "2g", 0, 0.5, 0.6243], ["In", "1c", 0.5, 0.5, 0.5], ["Bi", "1d", 0, 0, 0.5], ["Bi", "2g", 0, 0.5, 0.8756]], "relaxed_in": "r²SCAN+rVV10", "before_relaxation": {"source": "a calculated one from the Alexandria database", "space_group": "P-4m2", "cell": {"a": 4.894, "c": 11.11}, "sites": [["Ba", "2g", 0, 0.5, 0.2414], ["Pd", "1a", 0, 0, 0], ["Pd", "1b", 0.5, 0.5, 0], ["Pd", "2g", 0, 0.5, 0.6246], ["In", "1c", 0.5, 0.5, 0.5], ["Bi", "1d", 0, 0, 0.5], ["Bi", "2g", 0, 0.5, 0.8759]]}}, "values": {"formation_energy_eV_per_atom": -0.701, "energy_above_hull_meV_per_atom": 47, "cohesive_energy_eV_per_atom": 3.95, "band_gap_eV": 0.0, "states_at_fermi_level_per_eV_per_atom": 0.56, "unenhanced_sommerfeld_coefficient_mJ_per_K2_per_mol_of_atoms": 1.33, "density_g_per_cm3": 9.39, "volume_Å3_per_atom": 25.5, "magnetic_order": "none", "formation_energy_with_spin_orbit_eV_per_atom": -0.67, "band_gap_with_spin_orbit_eV": 0.0, "states_at_fermi_level_with_spin_orbit_per_eV_per_atom": 0.58, "dimensions_of_bonding": 3, "is_polar": false, "nearest_neighbours_Å": {"Pd–Bi": 2.75, "Pd–In": 2.77, "Ba–Pd": 3.59}, "neighbours": {"Ba": "8 Pd (4 at 3.59 and 4 at 3.71 Å), 6 Bi (4 at 3.65 and 2 at 3.71 Å) and 2 In at 3.71 Å [1 more Bi at 4.02 Å]", "Pd1 and Pd2": "4 Bi at 2.77 Å, 4 Pd at 3.41 Å and 4 Ba at 3.59 Å", "Pd3": "3 Bi (1 at 2.75 and 2 at 2.77 Å), 2 In at 2.77 Å and 4 Ba at 3.71 Å", "In": "4 Pd at 2.77 Å, 4 Bi at 3.41 Å and 4 Ba at 3.71 Å [distorted cuboctahedron]", "Bi1": "4 Pd at 2.77 Å, 4 In at 3.41 Å and 4 Ba at 3.71 Å", "Bi2": "5 Pd (1 at 2.75 and 4 at 2.77 Å) and 4 Ba at 3.65 Å [1 more Ba at 4.02 Å]"}, "lowest_mixture_of_other_formulas": [{"formula": "BaPd2Bi2", "space_group": "P2_1/m", "share_of_atoms": 0.542, "formation_energy_eV_per_atom": -0.706, "structure_is_from": "the Materials Project"}, {"formula": "Ba11Bi10", "space_group": "Immm", "share_of_atoms": 0.175, "formation_energy_eV_per_atom": -1.142, "structure_is_by_analogy": true}, {"formula": "Pd2In", "space_group": "Pnma", "share_of_atoms": 0.15, "formation_energy_eV_per_atom": -0.578, "structure_is_from": "the Materials Project"}, {"formula": "Pd5In3", "space_group": "Pbam", "share_of_atoms": 0.133, "formation_energy_eV_per_atom": -0.593, "structure_is_from": "the Materials Project"}], "energy_above_that_mixture_meV_per_atom": 47}, "notes_on_the_results": {"notes": ["No lower state came from starting with parallel or opposed spins."], "on_the_method": {"known_error": "On compounds with a large volume per atom in our tests, it missed measured formation enthalpies by 0.06 eV per atom and volumes by 1.7% on average. Its competing phases and elements may have used any of our builds. Put on one zero, their energies agreed within 0.13 meV per atom in nine of ten, but about one magnetic run in fifty ended in another state."}}, "run_times": {"relaxation_and_ground_state": ["The learned potential PET-MAD, first guess at the structure, which DFT may not use (10 atoms): 14 s on 4 vCPUs (AMD EPYC).", "r²SCAN+rVV10 single point, 8 runs (10 atoms): from 14 s (150 k-points, light settings) to 28 s (384 k-points) on 4 vCPUs (AMD EPYC), summing to 2.8 min.", "r²SCAN+rVV10 single point, 2 runs (20 atoms, spin-polarised, light settings): 14 s (75 k-points) and 23 s (64 k-points) on 16 vCPUs (AMD EPYC).", "r²SCAN+rVV10 relaxation (10 atoms, 144 k-points, 4 steps): 17 s on 16 vCPUs (AMD EPYC).", "r²SCAN+rVV10 single point with band energies (10 atoms, 192 k-points, bands at 101 k-points): 16 s on 16 vCPUs (AMD EPYC).", "r²SCAN+rVV10 single point with density of states (10 atoms, 72 k-points, 576-point k-mesh for the density of states): 13 s on 16 vCPUs (AMD EPYC).", "r²SCAN+rVV10+SOC single point with density of states (10 atoms, 72 k-points, 576-point k-mesh for the density of states): 38 s on 16 vCPUs (AMD EPYC).", "Together these used 44 vCPU-minutes."]}}